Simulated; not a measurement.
{"formula": "MgCu2In", "space_group": "Fm-3m", "property": "plasma frequency and Fermi velocity", "method": {"name": "r²SCAN", "program": "The DFT code and BoltzTraP2 26.3.1", "known_error": "In our tests on 28 metals, its plasma frequencies missed the measured ones by 13% in the median and were mostly too high, most of all in the magnets Fe and FeSn, at 1.7 and 2.6 times the measured."}, "notes": ["BoltzTraP2 interpolated the bands from 120 irreducible k-points. The sums over the Fermi surface are at 300 K, without spin–orbit coupling. The plasma frequency is Drude's, unscreened. All electrons are taken to have one mean free path λ, which isn't calculated. Correlations that make electrons heavier are left out."], "structure": {"cell": {"a": 6.296}, "sites": [["Mg", "4a", 0, 0, 0], ["Cu", "8c", 0.25, 0.25, 0.25], ["In", "4b", 0.5, 0.5, 0.5]], "relaxed_in": "r²SCAN", "starting_structure": "a calculated one from the Alexandria database"}, "values": {"plasma_frequency_eV": 7.81, "rms_fermi_velocity_1e5_m_per_s": 13.5, "resistivity_times_mean_free_path_1e-16_ohm_m2": 11.0}, "ground_state": {"method": "r²SCAN", "program": "dft", "energy_above_hull_meV_per_atom": 32, "magnetic_order": "none"}, "notes_on_the_results": {"notes": ["On their own k-mesh, these sums have 0.20 states per eV and atom at the Fermi level.", "The remaining notes are on the crystal's structure and ground state.", "Another structure of this formula, one from Alexandria in space group P6_3/mmc, lies 12 meV per atom below the crystal."]}, "run_times": {"this_property": ["r²SCAN single point with band energies, 3 runs (4 atoms, 9×9×9 k-mesh): from 7 s (bands at 120 k-points) to 10 s (bands at 320 k-points) on 4 vCPUs (Intel Xeon), summing to 26 s.", "BoltzTraP2, band interpolation and Boltzmann transport, 2 runs (4 atoms, 4 bands): 5 s (56 irreducible k-points) and 5 s (120 irreducible k-points) on 4 vCPUs (AMD EPYC).", "Together these used 2.4 vCPU-minutes."]}}